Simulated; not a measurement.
{"fragment": "AlH(CH3)2", "formula": "AlC2H7", "covered_by": "N(CH3)2*, 5 in the cell, or 4.3 a nm²", "face": "Al₃Sc(111)", "about": "Part of a network of reactions for the thermal atomic layer deposition of Al3Sc on itself. The slab was cut from the crystal at rev-vdW-DF2's lattice (a = 4.094 Å), and is 7.3 Å thick, with its lowest 50% of atoms held and Al and Sc outermost. In rev-vdW-DF2 it had the lowest surface energy of 9 endings of 5 low-index faces that aren't polar, each in its smallest cell, at chemical potentials midway between those of the film's equilibria with its two neighbouring solids. In rev-vdW-DF2's tests of this slab with Cl, CO and an adatom, a finer k-mesh than the energies' moved an energy of adsorption by up to 0.03 eV (2.3%), a wider cell (where the site was the same) by 0.04 eV (2.8%), and more held layers by 0.11 eV (7.6%), where the percentages are of those energies' mean size.", "method": "Plane-wave PAW DFT in our DFT code. rev-vdW-DF2 made the structures and vibrations, from starts that learned potentials proposed, and r²SCAN+rVV10, optB88-vdW and RPBE are single points on those structures. optB88-vdW is close kin to rev-vdW-DF2, so their agreement shows little. RPBE has no dispersion, so it binds large fragments too weakly, to the slab and to each other. A star marks what is adsorbed. Energies are electronic, with no zero-point energy unless they say so. PET-MAD ran with D3 dispersion. The slab is Al48Sc16, with its lowest 32 atoms held, in a cell of 1.16 nm² by 27.5 Å, with a dipole correction. Its k-mesh is 2×2 shifted for structures and 3×3 shifted for energies, which are extrapolated from a Gaussian smearing of 0.2 eV. Each energy had a search for lower electronic states. rev-vdW-DF2's also tested for a magnet, and the other methods have spin only where it found one. In a bond or a structure the slab's atoms are marked (s) and the layer's (l), and z is from the slab's highest atom under the layer alone. Atoms count as bonded within 1.22 times the sum of their covalent radii plus 0.1 Å, and hollows of different stacking aren't told apart. Wavenumbers are with the slab held still, so by the reduced mass the stretch of a bond to one of its atoms is too low, by up to about half where that atom is much the lighter. The layer is held still too, so the stretch of a heavy atom's bond to one of its light atoms can be several times too low. The layer's copies are spectators, and whatever the equation names is added to them. Every structure has that same count, which stay whole on the slab but are arranged anew, and its energy is taken against the layer alone, as its own search arranged it, which needn't be the lowest way. What is added can squeeze the spectators into the rest of a small cell, which can cost more than on a wide face at this coverage. Only a metal atom that is added, bare or in a complex, may bond to spectators, and not if one of its ligands is their like. Any other bond to one counts as another species, and so as another step. Whether such a layer would form, or last at a process's temperature, isn't tested here.", "the_layer_alone_in_rev-vdW-DF2": {"copies_by_their_bonds": {"N to 1 Al and 1 Sc": 4, "N to 1 Sc": 1}}, "known_errors": ["Against 9 binding energies of H, O and small molecules on Ru, Rh and Ir, derived from measurements, the mean absolute error was 0.33 eV (29% of the mean size) in rev-vdW-DF2, 0.49 (43%) in r²SCAN+rVV10, 0.33 (29%) in optB88-vdW and 0.29 (25%) in RPBE. In rev-vdW-DF2, all of them were too strong. RPBE's error is mostly that of NH₃ and two alkanes, which it binds too weakly or not at all. In rev-vdW-DF2, 7 differences between them of over 0.2 eV (0.61 on average) were 25% off, and 100% had the right sign. So rev-vdW-DF2 missed our pass mark (0.2 eV and 25%, with differences under 50% off and 85% right in sign). Trends between faces are barely tested. No measured case had a halogen, a precursor or a large ligand, or was on Mo or a compound.", "In all 26 whole reactions that were checked against tabulated enthalpies (of metal halides, carbonyls and RuO₄), all four methods put the way from the gaseous precursor to the film too far uphill, by a mean 1.6 to 1.9 eV a molecule (47% to 57% of the mean size). Their spread doesn't show this error, and how it's shared among the steps is unknown.", "That check is of clean faces. Among spectators only two values were checked, water's binding among O on Ru and CO's barrier to burning among O on Rh (with 0.44 of a layer, against the measured 0.5), and the mean absolute error was 0.18 eV (20% of the mean size) in rev-vdW-DF2, 0.33 (37%) in r²SCAN+rVV10, 0.18 (21%) in optB88-vdW and 0.27 (30%) in RPBE. These are too few for a pass.", "A lower arrangement may exist. A fragment that is no step's reactant has seldom had such a start.", "Of 161 random states and tops on covered faces, a search twice as long from another seed found one lower by over 0.1 eV for 29 (18%), by 1.12 eV at most, and only a higher one for 25. It found one for 1 of the 2 that had none.", "In 14 random cases with no spin in the narrower cells, VASP's r²SCAN+rVV10 gave the saddles' heights over their two ends within 0.008 eV of this program's on average (1.0% of their mean size), and 0.04 eV at worst."], "search": "The learned potential PET-MAD relaxed 56 starts, and then 48 changes to the lowest. The starts brought the free molecule down onto the layer or into a hole in it, or took its poses from the clean face, so a lower form may lie behind a barrier. Some were set aside, as one of the slab's atoms left its site (1 start); a spectator rose out of contact with the slab (1 start). Another learned potential relaxed the lowest again. DFT relaxed 7 of the proposed structures. The given state is from one that was taken from the path of a step.", "reaction": "AlH(CH3)2(g) → AlH(CH3)2*", "its_energy_eV": {"covered": {"rev-vdW-DF2": -1.55, "r²SCAN+rVV10": -1.66, "optB88-vdW": -1.69, "RPBE": -0.41, "range": "1.28 eV, 96% of their mean size (0.14 eV without RPBE)", "signs": "agree"}, "clean": {"rev-vdW-DF2": -1.62, "r²SCAN+rVV10": -1.81, "optB88-vdW": -1.59, "RPBE": -0.89}}, "rise_from_the_clean_face_eV": {"rev-vdW-DF2": 0.07, "r²SCAN+rVV10": 0.14, "optB88-vdW": -0.1, "RPBE": 0.48, "range": "0.58 eV, 294% of their mean size (0.24 eV without RPBE)", "signs": "differ"}, "entrance": "PET-MAD pressed the molecule through the layer onto the slab and lifted it off in several ways, and DFT relaxed only the highest point of the lowest one or two, with the height of its centre held and springs that keep its bonds from stretching far, which can raise it. A point whose layer then moved by over 0.8 Å is passed over, so the easiest way in may be lower. It lay 5.8 Å from the slab, and at -0.33 eV against the free molecule in rev-vdW-DF2. So no clear barrier over the gas was seen, but the potential may hide one further in. The layer moved by up to 0.3 Å in that relaxation, so a point further in may lie higher.", "in_rev-vdW-DF2": {"bonded": "H to 1 Sc; Al to a spectator's N", "bonded_on_the_clean_face": "Al to 2 Al and 1 Sc; C to 1 Sc; H to 1 Al and 1 Sc", "bonds_to_the_slab_Å": {"H10–Sc(s)": [2.03]}, "own_bonds_Å": {"Al1–C2": 1.99, "Al1–C6": 1.99, "Al1–H10": 1.68}, "bader_charge_e": 0.02, "bader_charges_e": {"Al1": 2.3, "C2": -0.67, "C6": -0.67}, "work_function_eV": {"the_layer_alone": 3.33, "with_it": 3.75}, "wavenumbers_cm-1": "95 115 129 147 174 183 242 265 290 463 550 575 613 625 657 695 750 1172 1181 1401 1405 1415 1420 1670 2913 2916 2961 2966 3055 3056", "to_the_nearest_spectators_Å": ["Al1–N(l) 2.00", "H7–H(l) 1.91", "H5–H(l) 2.05"], "structure_Å": "Al1 0.00 0.00 3.04; C2 1.42 0.63 4.29; H3 2.08 -0.21 4.56; H4 0.90 0.92 5.22; H5 2.06 1.47 4.01; C6 -1.05 -1.26 4.18; H7 -2.03 -1.62 3.86; H8 -0.42 -2.15 4.36; H9 -1.19 -0.78 5.16; H10 0.56 -0.77 1.65; Sc(s) 0.30 -0.86 -0.36; N(l) -1.08 1.58 2.45; H(l) -3.00 -1.81 2.23; H(l) 3.60 0.59 2.99"}, "notes": ["AlH(CH3)2* is bound differently on the clean face (Al to 2 Al and 1 Sc; C to 1 Sc; H to 1 Al and 1 Sc), so the two faces' values are of unlike states."], "doubts": ["Some of these results are doubtful; see the notes after them."], "notes_on_the_results": {"doubts": ["In rev-vdW-DF2 1 of 6 starts of AlH(CH3)2* on the clean face didn't stay as they were. The lowest of those became Al(CH3)2* + H*, 0.02 eV below the given state, which may be short-lived."]}, "run_times": ["a search for a fragment's layers with the learned potential PET-MAD (172 atoms): 4,775 s on 16 vCPUs (AMD EPYC).", "anneals by molecular dynamics, and relaxations with a learned potential, and not DFT (109 atoms): 135 s on one shared H100.", "relaxations with a learned potential, and not DFT, 2 runs (109 to 119 atoms): 1 to 2 s each on one shared H100.", "rev-vdW-DF2 relaxation of a slab in our DFT code, 12 runs (109 to 119 atoms): 115 to 393 s each on 16 vCPUs (AMD EPYC, Intel Xeon).", "rev-vdW-DF2 single point on a slab in our DFT code, with a search for lower electronic states, 5 runs (109 to 119 atoms): 30 to 265 s each on 16 vCPUs (AMD EPYC, Intel Xeon).", "a search for a fragment's poses with the learned potential PET-MAD (74 atoms): 1,032 s on 16 vCPUs (AMD EPYC).", "a search for a fragment's poses among spectators with the learned potential PET-MAD (119 atoms): 941 s on 16 vCPUs (AMD EPYC).", "r²SCAN+rVV10 single point on a slab in our DFT code, with a search for lower electronic states, 3 runs (109 to 119 atoms): 101 to 388 s each on 16 vCPUs (AMD EPYC, Intel Xeon).", "optB88-vdW single point on a slab in our DFT code, with a search for lower electronic states, 3 runs (109 to 119 atoms): 31 to 41 s each on 16 vCPUs (AMD EPYC).", "RPBE single point on a slab in our DFT code, with a search for lower electronic states, 3 runs (109 to 119 atoms): 30 to 82 s each on 16 vCPUs (AMD EPYC, Intel Xeon).", "rev-vdW-DF2 force constants of an adsorbate by finite differences in our DFT code, 2 runs (119 atoms): 347 to 570 s each on 16 vCPUs (AMD EPYC, Intel Xeon).", "rev-vdW-DF2 relaxation with a molecule's height held in our DFT code, with the learned potential PET-MAD choosing the steps, 2 runs (119 atoms): 125 to 167 s each on 16 vCPUs (AMD EPYC, Intel Xeon)."]}